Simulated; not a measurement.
{"formula": "Tl3La2BiSe6", "space_group": "C2/m", "property": "band gap", "method": {"name": "HSE06, without phonons or spin–orbit coupling, but for the values that name the coupling", "program": "dft", "known_error": "In our tests on 56 compounds of Tl, Pb or Bi, HSE06 without spin–orbit coupling missed the measured gap by 0.5 eV on average, and was usually too wide."}, "notes": ["The change that spin–orbit coupling makes to the gap is from HSE06 made self-consistent with it.", "In our tests on 16 gaps under 4 eV, HSE06 with the coupling was 0.2 eV narrower than measured on average, and it can be 1 eV narrower in an ionic crystal.", "Coordinates of k are in the reciprocal axes of the conventional cell."], "values": {"band_gap_eV": 1.41, "gap_type": "indirect", "valence_top_at": "zone-boundary point k = (0, 0, 0.5)", "conduction_bottom_at": "zone-boundary point k = (0, 1, 0)", "least_direct_gap_eV": 2.12, "least_direct_gap_at": "zone-boundary point k = (0, 1, 0)", "band_gap_with_spin_orbit_eV": 0.94, "least_direct_gap_with_spin_orbit_eV": 1.64}, "structure": {"cell": {"a": 7.516, "b": 13.02, "c": 7.997, "beta": 108.29}, "sites": [["Tl", "2a", 0, 0, 0], ["Tl", "4g", 0, 0.3312, 0], ["La", "4h", 0, 0.1664, 0.5], ["Bi", "2d", 0, 0.5, 0.5], ["Se", "4i", 0.2442, 0, 0.7183], ["Se", "8j", 0.2361, 0.3356, 0.715]], "relaxed_in": "r²SCAN+rVV10", "starting_structure": "a calculated one from the Alexandria database"}, "ground_state": {"method": "r²SCAN+rVV10", "program": "dft", "energy_above_hull_meV_per_atom": 5, "band_gap_eV": 1.17, "band_gap_with_spin_orbit_eV": 0.74, "magnetic_order": "none"}, "run_times": {"this_property": ["HSE06 single point with band energies, 2 runs (12 atoms): 18 s (18 k-points, bands at 1 k-point) and 68 s (36 k-points, bands at 3 k-points) on 16 vCPUs (Intel Xeon).", "HSE06+SOC single point with band energies (12 atoms, 18 k-points, bands at 1 k-point): 38 s on 32 vCPUs (AMD EPYC).", "Together these used 43 vCPU-minutes."]}}